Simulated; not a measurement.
{"formula": "YNiSb", "space_group": "F-43m", "property": "point defect", "of": {"defect": "Sb vacancy"}, "method": {"name": "r²SCAN supercell at one k-point, searched from several starting structures in PBEsol, corrected for its size, and set against HSE06's band edges", "program": "VASP 6.6.1, with our DFT code for the band edges and the permittivity, and pydefect 0.10.1 for the correction"}, "notes": ["This method has missed carriers that trap themselves on low-spin Co in its oxides, so it may miss one on Ni here, and a level near a band edge may in truth be deeper."], "caution": "Some of these results are doubtful; see the notes after them.", "values": {"host_band_gap_eV": 0.44, "stable_charges": [1, 0], "transition_levels": [{"charges": "+1/0", "above_valence_band_eV": 0.2, "below_conduction_band_eV": 0.24}], "formation_energy_with_fermi_level_at_valence_band_top_eV": {"+2": 3.26, "+1": 2.73, "0": 2.94}, "formation_energy_with_fermi_level_in_mid_gap_eV": 2.94, "growth_for_these_energies": {"favours_the_defect": "most", "chemical_potentials_from_elements_at_0_K_eV": {"Sb": -1.9}, "in_equilibrium_with": ["solid YSb from the Materials Project", "solid Y₅Ni₁₉ (structure by analogy)"]}, "opposite_growth": {"chemical_potentials_from_elements_at_0_K_eV": {"Sb": -0.34}, "in_equilibrium_with": ["solid YSb from the Materials Project", "solid NiSb from the Materials Project"], "adds_to_formation_energy_eV": 1.56}, "unpaired_electrons": {"+1": 0, "0": 1}}, "structure": {"cell": {"a": 6.33}, "sites": [["Y", "4a", 0, 0, 0], ["Ni", "4c", 0.25, 0.25, 0.25], ["Sb", "4b", 0.5, 0.5, 0.5]], "relaxed_in": "r²SCAN", "starting_structure": "a measured one from the Crystallography Open Database"}, "ground_state": {"method": "r²SCAN", "program": "our DFT code", "energy_above_hull_meV_per_atom": 0, "magnetic_order": "none"}, "notes_on_the_results": {"notes": ["Charges from +3 to −1 were calculated, in a supercell of 48 atoms whose images lie 11.0 Å apart. There, at one mean-value k-point, away from Γ, VASP relaxed 13 defect structures with PBEsol, and then, with r²SCAN, the best at each charge that the defect held. A relaxation stops, often at its first step in the second functional, once it is predicted to gain under 4 meV more in the first or 8 meV in the second, and that gain is counted. One that runs out of steps may have up to 50 meV left. The size correction (after Kumagai and Oba) uses a static permittivity of 19.7.", "Aligned by the mean electrostatic potential, HSE06's valence-band top lies 0.12 eV below r²SCAN's, and its conduction-band bottom 0.06 eV below r²SCAN's, whose gap is 0.38 eV with the supercell's settings. These values leave out spin–orbit coupling, which narrows the ground state's gap by 0.04 eV. Unless it is said below, a deep level stays put while those edges move, so its depth changes by that edge's shift.", "At a charge of 0 the electron has a wide orbital made of the band's own states, so that electron's energy is counted from the conduction-band bottom, and moves with it from r²SCAN to HSE06.", "At a charge of +1, its 4 nearest Ni (at first 2.74 Å away) move about 0.25 Å outwards, and its 6 nearest Y (at first 3.17 Å away) move about 0.05 Å inwards. At a charge of 0, with one unpaired electron and 54% of the atoms' spin on six Y, its 4 nearest Ni (at first 2.74 Å away) move about 0.25 Å outwards, and its 6 nearest Y (at first 3.17 Å away) move about 0.05 Å inwards.", "The following capture's numbers are only for information, and aren't settled, since a carrier has a wide orbital, which so small a cell confines. At a charge of +1 the defect can capture an electron from the conduction-band bottom, which frees 0.24 eV. The atoms then move, by 1.0 amu^½ Å in mass-weighted distance, and give 0.06 eV to phonons, so the emission peaks at 0.18 eV. They relax too little within the cell for the phonons' energy to be told from noise, but by a classical estimate the band is 0.13 eV wide at half its height at 300 K. As it came, that energy is 17 meV, for a Huang–Rhys factor of 3.3, which is only for information. The two states' parabolas cross 0.14 eV up, which is the classical barrier to capture without light. Any error in HSE06's gap passes into these energies.", "These further numbers aren't settled. A state at a charge of −1 isn't counted, since a carrier is too loosely held for this method to be trusted on its energy. If it is counted, then by r²SCAN's own states, at +3, +2, +1, 0 and −1, (0/−1) lies 0.07 eV below the conduction-band bottom. A carrier in a wide orbital is counted from its band edge there, and moves with it from r²SCAN to HSE06. The energy of so spread an electron depends on the cell. At its one k-point, the perfect crystal's lowest empty level lies 0.02 eV above the conduction-band bottom.", "With the Fermi level at the valence-band top, the formation energy is 4.07 eV at a charge of +3. By these runs that charge is never stable, and in a larger cell the defect may not keep it.", "At a charge of +2, where it isn't stable, the last carriers may be the band's own, which only so small a cell holds near the defect.", "The remaining notes are on the crystal's structure and ground state.", "Without spin–orbit coupling, a narrow gap in r²SCAN of a compound of Sb, Te, Hg or Tl can be too wide as well as too narrow."], "on_the_method": {"known_error": "This sort of defect wasn't checked systematically, but donors' levels deeper than 0.1 eV were 0.4 eV from measured ones on average, and anion vacancies' 0.6 eV; formation energies were 0.5 eV off for Schottky and Frenkel pairs, nearly all in halides, and a like calculation of neutral oxygen vacancies was 0.8 eV off."}}, "run_times": {"this_property": ["Our DFT code, r²SCAN single point (3 atoms, 5×5×5 k-mesh): 6 s on 4 vCPUs (AMD EPYC).", "Our DFT code, HSE06 single point with band energies (3 atoms, 6×6×6 k-mesh, bands at 1 k-point): 15 s on 16 vCPUs (AMD EPYC).", "Our DFT code, r²SCAN single point with band energies (3 atoms, 7×7×7 k-mesh, bands at 4 k-points): 5 s on 4 vCPUs (AMD EPYC).", "Our DFT code, r²SCAN DFPT Γ-point phonons, permittivity and Born charges with their ground state (3 atoms, 7×7×7 k-mesh, further k-points of its own for the field's response): 22 s on 4 vCPUs (AMD EPYC).", "pydefect, finite-size charge corrections, 17 runs: 2 to 3 s each on 4 vCPUs (AMD EPYC), summing to 39 s.", "Its runs, timed or not, include those on the perfect crystal, and any on an element, but not those behind its hull of competing phases."]}}